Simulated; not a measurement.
{"formula": "Ca6N3Se", "space_group": "P2_1/m", "property": "magnetic ground state among collinear orders", "method": {"name": "r²SCAN", "program": "dft", "known_error": "On insulators without a U in our tests, it told rightly whether a magnet has a net moment or is an antiferromagnet in 124 of 135, missed measured ordered moments by 0.4 μB on average, and gave an order to 9 of 22 that really have none. Its competing phases and elements may have used any of our builds. Put on one zero, their energies agreed within 0.13 meV per atom in nine of ten, but about one magnetic run in fifty ended in another state."}, "notes": ["The moments are spins alone, and a site's is that within a sphere whose radius is about 0.4 of its atom's shortest bond.", "A label such as Ca1 counts that element's sites, in the structure's order."], "caution": "Some of these results are doubtful; see the notes after them.", "values": {"magnetic_order": "antiferromagnetic", "kind_of_order_is_decided_in_this_method": true, "net_moment_μB_per_formula_unit": 0.0, "site_moments_μB": {"Ca1": [0.04, -0.04], "Ca3": [0.05, -0.05], "Ca5": [0.03, -0.03], "N1": [0.03, -0.03], "N2": [0.03, -0.03], "N3": [0.02, -0.02], "Se": [0.01, -0.01]}, "list_of_orders": [{"order": "the ground state's order (spins opposed in all of the Ca1–N1 pairs at 2.46 Å, all of the N2–N2 pairs at 3.53 Å, all of the N1–N2 pairs at 5.97 Å and all of the Ca1–N2 pairs at 6.68 Å)", "energy_meV_per_magnetic_atom": -3.2}, {"order": "spins opposed in all of the Ca1–N1 pairs at 2.46 Å, none of the N2–N2 pairs at 3.53 Å, all of the N1–N2 pairs at 5.97 Å and all of the Ca1–N2 pairs at 6.68 Å", "energy_meV_per_magnetic_atom": -2.8}, {"order": "spins opposed in all of the Ca1–N1 pairs at 2.46 Å", "energy_meV_per_magnetic_atom": -2.8}, {"order": "parallel spins", "energy_meV_per_magnetic_atom": 0}]}, "structure": {"cell": {"a": 9.907, "b": 3.671, "c": 11.342, "beta": 102.24}, "sites": [["Ca", "2e", 0.0086, 0.25, 0.1163], ["Ca", "2e", 0.1845, 0.25, 0.7557], ["Ca", "2e", 0.2982, 0.25, 0.3074], ["Ca", "2e", 0.423, 0.25, 0.5862], ["Ca", "2e", 0.6875, 0.25, 0.9753], ["Ca", "2e", 0.9, 0.25, 0.5548], ["N", "2e", 0.1528, 0.25, 0.9555], ["N", "2e", 0.6526, 0.25, 0.555], ["N", "2e", 0.9645, 0.25, 0.3455], ["Se", "2e", 0.5444, 0.25, 0.1925]], "relaxed_in": "r²SCAN", "starting_structure": "a calculated one from the Alexandria database"}, "ground_state": {"method": "r²SCAN", "program": "dft", "energy_above_hull_meV_per_atom": 91}, "notes_on_the_results": {"notes": ["By their coarse meshes of k-points, the list's energies can be several meV off.", "Spins are parallel out to 2.39 Å, and opposed in all of the Ca1–N1 pairs at 2.46 Å and in none at 2.54 Å. Each spin is spread over several atoms or lies between them. The spin density's absolute value adds up to 0.96 μB per formula unit, and the moments within atomic spheres, without their signs, to 0.21. The state that counts as parallel spins has a net moment of 1.00 μB per formula unit.", "This is the lowest state found from 26 collinear starts. The list's distances and energies, per magnetic atom, are from rougher runs with fewer k-points, on the structure relaxed from parallel spins. With the full k-points, and relaxed only where that promised a gain, this state lies 2.7 meV per magnetic atom below parallel spins. Relaxing this order promised next to no gain, so its structure is the one to which the parallel start relaxed. Most of the moment lies outside the spheres of the atoms that count as magnetic, so these energies aren't couplings between those atoms' spins. The list leaves out the starts that lost their opposed spins, or that were compared only on other k-points, and some higher states. The atoms that count as magnetic here are 1/3 of the Ca and 2/3 of the N."]}}